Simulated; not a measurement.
{"formula": "K3GdF6", "space_group": "P2_1/c", "property": "band gap", "method": {"name": "HSE06, without phonons or spin–orbit coupling", "program": "dft"}, "notes": ["HSE06 with spin–orbit coupling isn't set up here for magnets.", "The remaining notes are on the crystal's structure and ground state.", "r²SCAN can choose the wrong magnetic order, or give one to a crystal that really has none."], "caution": "The crystal's structure or ground state is in some doubt; see the notes after the results.", "structure": {"cell": {"a": 6.335, "b": 6.612, "c": 10.871, "beta": 124.03}, "sites": [["K", "2a", 0, 0, 0], ["K", "4e", 0.2208, 0.0566, 0.7422], ["Gd", "2d", 0.5, 0, 0.5], ["F", "4e", 0.1645, 0.1798, 0.4474], ["F", "4e", 0.2467, 0.7296, 0.4203], ["F", "4e", 0.3984, 0.0671, 0.2728]], "relaxed_in": "r²SCAN", "starting_structure": "a calculated one from the Materials Project"}, "values": {"band_gap_eV": 8.34, "gap_type": "direct", "valence_top_at": "Γ", "conduction_bottom_at": "Γ", "least_direct_gap_eV": 8.34, "band_gap_with_spin_orbit_eV": null}, "ground_state": {"method": "r²SCAN", "program": "dft", "energy_above_hull_meV_per_atom": 33, "band_gap_eV": 6.32, "magnetic_order": "ferromagnetic", "kind_of_order_is_decided_in_this_method": false}, "notes_on_the_results": {"notes": ["Both edges belong to the majority spin.", "The remaining notes are on the crystal's structure and ground state.", "The magnetic order is undecided, since the lowest states are too close to rank with confidence."], "on_the_method": {"known_error": "In our tests on 19 halides to which it gave over 6 eV, HSE06 was 2 eV narrower than the measured gap on average."}}, "run_times": {"this_property": ["HSE06 single point with band energies (20 atoms, 18 k-points, bands at 7 k-points, spin-polarised): 65 s on 16 vCPUs (AMD EPYC)."]}}